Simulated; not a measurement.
{"formula": "NaI", "space_group": "Fm-3m", "property": "the optical frequencies, with the atoms that move in each", "method": {"name": "lattice dynamics at Γ, starting from the crystal as relaxed in r²SCAN+D4", "program": "our DFT code", "run_in": "r²SCAN+D4", "as_run": ["Our DFT code calculated the vibrations at Γ from displacements in r²SCAN+D4, for the relaxed crystal."], "in_general": "The harmonic frequencies at the zone centre of the primitive cell are calculated in the ground state's own method and magnetic order, for a metal or an insulator. They leave out the longitudinal shift, anharmonicity and the rest of the zone, so they can't show that a crystal is stable. Against 15 or more crystals' measurements, r²SCAN's and HSE06's highest frequency was typically 2 or 3% off, more if soft. Our DFT code gives the force constants, or VASP the forces on displaced atoms, from which our own scripts take them. The scripts impose the crystal's symmetry and the acoustic sum rule, and find the modes."}, "notes": ["Our DFT code calculated the vibrations at Γ from displacements in r²SCAN+D4, for the relaxed crystal."], "structure": {"cell": {"a": 6.43}, "sites": [["Na", "4a", 0, 0, 0], ["I", "4b", 0.5, 0.5, 0.5]], "relaxed_in": "r²SCAN+D4", "starting_structure": "a measured one from the Crystallography Open Database"}, "values": {"lowest_optical_vibration_at_Γ_in_cm⁻¹": 120, "highest_vibration_at_Γ_without_the_longitudinal_shift_in_cm⁻¹": 120}, "notes_on_the_results": {"notes": ["Optical vibrations at Γ in cm⁻¹: 120 (×3). Its kinetic energy is 85% Na and 15% I. In a polar crystal these are the transverse frequencies.", "Each element's frequency in cm⁻¹, if one of its atoms moved in every primitive cell, all in step, with the other atoms held, as a root mean square over sites and directions: Na 111 and I 47. The root mean square of all the frequencies at Γ, with the three acoustic ones as zero, is 85 cm⁻¹."]}, "run_times": {"this_calculation": ["Our DFT code, r²SCAN+D4 finite-difference Γ-point phonons with their ground state (2 atoms, 5×5×5 k-mesh): 8 s on 4 vCPUs (Intel Xeon)."]}}